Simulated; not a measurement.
{"material": "amorphous Ta₅₅Ti₃₈Al₇ oxide", "family": "amorphous high-κ oxides", "design": {"base": "Ta", "second": "Al", "second_percent": 7, "third": "Ti", "third_percent": 38, "fourth": null, "fourth_percent": 0, "nitrogen": 0}, "nominal_atomic_percent": {"Al": 2.16, "O": 69.14, "Ta": 16.98, "Ti": 11.73}, "method": "One cell of this glass, which learned potentials quenched from the melt and DFT then relaxed. One cell's values scatter about the glass's. Springs kept the hot anions from pairing. So fast a quench leaves more disorder than a real glass has, and the composition may really crystallise or unmix. VASP then calculated the cells in r²SCAN+rVV10 at one k-point, without spin. A cell counts as relaxed if no force is over 0.15 eV/Å. A learned potential proposes how the ions follow a strain or a field, and directions in which it slides are pinned. That can leave one cell's modulus a fifth too high. The moduli are Voigt's averages, an upper bound. Neighbours are counted within 1.32 times the cation's usual distance to its three nearest anions, and their means are over the cations. The mean bond length averages each kind of bond's median. The formation energy is from the elements' crystals and molecules, whose runs had their own cutoff and k-meshes, with no correction. The electrons' responses are plain r²SCAN's. The spectrum is of independent electrons on a finer mesh, with the empty bands raised by HSE06's shift. Tauc's line is fitted where α is 30,000 to 200,000 per cm, and no gap is given where it ends well below the cells' lowest transitions. The index is at 633 nm, from ε∞ in a finite field, with that spectrum's dispersion.", "check_against_measurements": {"summary": "Against measurements on dense films and bulk glasses of oxides and oxynitrides, this method's mean error, and its root-mean-square error in a change, were: density 1% low and 5% (45 cases); Young's modulus 18% low and 21% (29 cases); index 1% high and 3% (34 cases); dielectric constant κ 3% low and 37% (76 cases); Tauc gap 13% low and 23% (31 cases, and 1 with no value). Over amorphous materials of all sorts, they were 1% high and 2% for 50 bond lengths, and 1% high and 13% for 53 coordination numbers. No formation energy or thermal conductivity was compared.", "properties": {"density": {"bar": "met", "least_change_taken_as_resolved": "12%"}, "Young's modulus": {"bar": "missed, with an error in a change of 21% (23% among films), against a bar of 11% and 64% for predicting no change", "least_change_taken_as_resolved": "26%"}, "refractive index": {"bar": "missed, with an error in a change of 4.1% among films, against a bar of 3.5% and 19% for predicting no change", "least_change_taken_as_resolved": "7%"}, "dielectric constant κ": {"bar": "missed, with an error in a change of 37% (45% among films), against a bar of 15% and 90% for predicting no change", "least_change_taken_as_resolved": "57%"}, "Tauc gap": {"bar": "missed, with an error in a change of 23%, against a bar of 9% and 39% for predicting no change", "least_change_taken_as_resolved": "26%"}, "mean bond length": {"bar": "missed, with an error in a change of 2.7% among films, against a bar of 2% and 22% for predicting no change", "least_change_taken_as_resolved": "4%"}, "mean coordination number": {"bar": "missed, with an error in a change of 13% (15% among films), against a bar of 10% and 69% for predicting no change", "least_change_taken_as_resolved": "17%"}}}, "atoms_in_the_cell": {"Al": 3, "O": 69, "Ta": 17, "Ti": 11}, "density_g_per_cm3": 6.217, "youngs_modulus_gpa": 118.024, "mean_coordination": 5.581, "mean_bond_length_angstrom": 1.946, "formation_energy_ev_per_atom": -3.131, "static_dielectric_constant": 19.254, "refractive_index": 2.171, "tauc_gap_ev": 4.159, "bulk_modulus_gpa": 95.023, "shear_modulus_gpa": 45.64, "electronic_dielectric_constant": 4.501, "hse06_gap_between_levels_at_gamma_ev": 4.092, "failures": [], "structure_from_the_learned_potential": {"cubic_cell_side_angstrom": 10.887, "positions_angstrom": {"Al": [[1.342, 2.356, 4.877], [1.063, 9.056, 0.639], [9.163, 10.186, 1.673]], "O": [[4.442, 8.028, 1.31], [10.872, 9.704, 1.829], [2.824, 3.94, 9.428], [1.639, 1.631, 8.653], [9.7, 5.892, 6.458], [0.835, 0.479, 5.464], [9.044, 2.916, 1.2], [0.313, 8.132, 7.067], [2.56, 9.414, 6.934], [5.43, 2.809, 7.629], [6.936, 1.875, 0.655], [4.248, 8.969, 9.523], [4.96, 5.401, 8.273], [10.685, 2.869, 5.55], [6.817, 1.011, 3.042], [4.513, 6.072, 10.508], [6.183, 10.636, 8.375], [0.652, 4.218, 0.402], [9.433, 6.959, 8.909], [6.037, 6.209, 5.817], [9.655, 6.691, 1.356], [9.067, 3.301, 7.637], [8.062, 4.887, 2.219], [1.069, 1.696, 3.178], [0.372, 4.501, 8.508], [6.511, 7.634, 9.289], [0.048, 4.331, 2.75], [4.585, 3.796, 5.541], [5.834, 3.642, 2.986], [2.494, 6.343, 7.471], [0.882, 6.978, 4.962], [2.052, 9.875, 3.43], [3.703, 7.401, 5.173], [8.647, 8.55, 6.542], [9.163, 4.679, 10.233], [7.376, 3.722, 5.867], [4.607, 9.266, 3.834], [6.376, 10.0, 0.158], [3.566, 2.578, 2.013], [1.727, 2.084, 0.497], [5.83, 0.566, 5.923], [4.387, 0.075, 2.146], [2.743, 5.05, 1.827], [7.409, 5.231, 8.127], [2.353, 3.646, 4.004], [10.184, 2.234, 9.764], [8.518, 2.706, 3.975], [5.618, 8.774, 6.763], [2.438, 10.256, 0.686], [6.787, 6.721, 0.618], [8.581, 9.895, 8.532], [9.221, 10.861, 0.058], [9.462, 0.375, 3.029], [6.732, 4.058, 10.411], [8.459, 0.699, 6.336], [2.013, 7.928, 1.628], [3.72, 0.51, 7.623], [6.27, 7.15, 3.362], [8.857, 6.95, 3.966], [4.542, 1.193, 10.307], [2.119, 6.524, 10.277], [4.325, 1.52, 4.372], [10.418, 9.24, 4.588], [7.819, 1.496, 9.231], [2.493, 2.041, 6.238], [0.241, 8.834, 10.011], [0.072, 10.69, 8.104], [6.87, 9.524, 4.807], [8.086, 8.852, 1.962]], "Ta": [[3.372, 1.057, 0.831], [1.719, 0.37, 7.179], [9.817, 4.857, 1.261], [10.074, 8.643, 8.477], [1.067, 3.123, 9.625], [8.905, 2.506, 5.898], [2.121, 7.606, 6.203], [7.473, 2.835, 2.48], [1.621, 3.471, 2.075], [9.882, 7.56, 5.345], [5.574, 7.84, 4.977], [5.661, 0.031, 4.052], [6.308, 5.771, 9.722], [9.477, 5.141, 8.132], [7.833, 7.03, 2.23], [0.266, 10.678, 3.619], [5.982, 4.545, 6.743]], "Ti": [[5.608, 8.396, 10.709], [4.467, 1.887, 6.47], [4.625, 9.761, 7.969], [3.096, 6.579, 0.909], [4.21, 3.234, 3.766], [9.492, 0.554, 9.33], [3.184, 5.633, 9.069], [7.42, 10.067, 6.804], [8.233, 2.965, 10.378], [3.347, 9.304, 2.343], [6.354, 0.695, 10.211]]}}, "structure_relaxed_by_dft": {"cubic_cell_side_angstrom": 10.854, "positions_angstrom": {"Al": [[1.35, 2.363, 4.871], [1.047, 9.018, 0.636], [9.113, 10.169, 1.661]], "O": [[4.42, 8.002, 1.32], [10.823, 9.691, 1.81], [2.847, 3.916, 9.436], [1.64, 1.615, 8.623], [9.671, 5.858, 6.429], [0.83, 0.49, 5.441], [9.032, 2.926, 1.189], [0.317, 8.09, 7.04], [2.554, 9.38, 6.89], [5.429, 2.794, 7.616], [6.944, 1.837, 0.659], [4.194, 8.914, 9.492], [4.949, 5.39, 8.247], [10.668, 2.881, 5.544], [6.809, 1.017, 3.041], [4.498, 6.069, 10.476], [6.161, 10.598, 8.358], [0.672, 4.218, 0.402], [9.382, 6.934, 8.886], [6.068, 6.213, 5.825], [9.636, 6.699, 1.346], [9.041, 3.27, 7.632], [8.043, 4.892, 2.203], [1.073, 1.701, 3.166], [0.394, 4.484, 8.479], [6.495, 7.626, 9.241], [0.049, 4.322, 2.754], [4.569, 3.817, 5.527], [5.823, 3.652, 2.953], [2.482, 6.299, 7.445], [0.881, 6.939, 4.916], [2.027, 9.824, 3.442], [3.709, 7.358, 5.161], [8.633, 8.526, 6.538], [9.142, 4.676, 10.193], [7.368, 3.719, 5.835], [4.58, 9.234, 3.835], [6.338, 9.954, 0.171], [3.558, 2.551, 2.023], [1.72, 2.072, 0.496], [5.8, 0.544, 5.916], [4.376, 0.072, 2.164], [2.78, 5.021, 1.836], [7.39, 5.197, 8.111], [2.35, 3.644, 4.0], [10.159, 2.229, 9.748], [8.519, 2.716, 3.95], [5.598, 8.758, 6.748], [2.428, 10.217, 0.694], [6.758, 6.709, 0.602], [8.529, 9.878, 8.514], [9.157, 10.851, 0.051], [9.417, 0.397, 3.011], [6.71, 4.043, 10.417], [8.427, 0.691, 6.312], [1.993, 7.899, 1.64], [3.712, 0.508, 7.613], [6.227, 7.104, 3.33], [8.808, 6.931, 3.956], [4.543, 1.176, 10.267], [2.105, 6.512, 10.254], [4.316, 1.539, 4.37], [10.374, 9.217, 4.575], [7.79, 1.509, 9.182], [2.498, 2.038, 6.228], [0.221, 8.814, 9.977], [0.055, 10.651, 8.057], [6.848, 9.485, 4.782], [8.044, 8.837, 1.964]], "Ta": [[3.371, 1.049, 0.828], [1.72, 0.358, 7.149], [9.803, 4.859, 1.257], [10.017, 8.618, 8.436], [1.078, 3.108, 9.601], [8.888, 2.503, 5.873], [2.114, 7.566, 6.17], [7.46, 2.828, 2.458], [1.619, 3.455, 2.066], [9.863, 7.525, 5.328], [5.581, 7.819, 4.956], [5.619, 0.043, 4.022], [6.299, 5.761, 9.694], [9.459, 5.117, 8.116], [7.807, 7.007, 2.224], [0.249, 10.661, 3.605], [5.97, 4.533, 6.726]], "Ti": [[5.574, 8.355, 10.669], [4.459, 1.871, 6.456], [4.597, 9.722, 7.949], [3.087, 6.557, 0.913], [4.208, 3.267, 3.756], [9.46, 0.562, 9.287], [3.173, 5.61, 9.046], [7.38, 10.043, 6.782], [8.199, 2.964, 10.341], [3.326, 9.267, 2.353], [6.346, 0.67, 10.166]]}}, "run_times": ["melt and quench on the learned potential PET-MAD-S 1.6 (with VASP's single points, to correct its pressure), 6 runs (97 to 104 atoms): 6,047 to 9,669 s each on 4 vCPUs (AMD EPYC).", "r²SCAN+rVV10 relaxation in VASP, 6 runs (97 to 104 atoms): 645 to 2,623 s each on 16 vCPUs (AMD EPYC, Intel Xeon).", "r²SCAN response to a field in VASP, 4 runs (97 to 104 atoms): 1,013 to 2,312 s each on 16 vCPUs (AMD EPYC, Intel Xeon).", "r²SCAN+rVV10 force constants in VASP, 4 runs (97 to 104 atoms): 468 to 2,257 s each on 16 vCPUs (AMD EPYC, Intel Xeon).", "r²SCAN+rVV10 elastic constants in VASP, 6 runs (97 to 104 atoms): 809 to 1,967 s each on 16 vCPUs (AMD EPYC, Intel Xeon).", "HSE06 levels in VASP, 4 runs (97 to 104 atoms): 293 to 406 s each on 16 vCPUs (AMD EPYC).", "r²SCAN optical spectrum in VASP, 4 runs (97 to 104 atoms): 531 to 1,377 s each on 16 vCPUs (AMD EPYC, Intel Xeon)."]}